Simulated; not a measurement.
{"formula": "LiGaSeS", "space_group": "Cc", "property": "band gap under pressure", "method": {"name": "r²SCAN, from cells of slightly less and more volume with the shape and atoms relaxed, at 0 K", "program": "dft", "known_error": "In our tests of r²SCAN on nine mostly stiff crystals without moments, the gap's dE/d ln V was on average 1.0 eV from the measured one and its dE/dP 7 meV per GPa, though a soft crystal's error per GPa can be many times that."}, "notes": ["The remaining notes are on the crystal's structure and ground state.", "The gap in r²SCAN is typically 20 to 30% too narrow, by our tests."], "values": {"gap_slope_with_pressure_meV_per_GPa": 84.0, "gap_slope_with_log_volume_eV": -3.67, "least_direct_gap_slope_with_log_volume_eV": -3.67, "hydrostatic_bulk_modulus_GPa": 43.7}, "structure": {"cell": {"a": 8.097, "b": 8.101, "c": 6.591, "beta": 126.92}, "sites": [["Li", "4a", 0, 0.1366, 0], ["Ga", "4a", 0.0169, 0.3803, 0.5002], ["Se", "4a", 0.1463, 0.1323, 0.7499], ["S", "4a", 0.1263, 0.3884, 0.2504]], "relaxed_in": "r²SCAN", "starting_structure": "a calculated one, made by putting other elements into a structure from the Materials Project or the Crystallography Open Database and relaxing it with the learned potential PET-OMat"}, "ground_state": {"method": "r²SCAN", "program": "dft", "energy_above_hull_meV_per_atom": 3, "band_gap_eV": 3.09, "magnetic_order": "none"}, "notes_on_the_results": {"notes": ["With 2% less and more volume (steps of 0.02 in ln V), and the shape and atoms relaxed, the pressure changes by +0.91 and −0.83 GPa, which is a bulk modulus of 43.7 GPa. Each 1% of volume changes a by 0.39%, b by 0.39% and c by 0.27%, and the angles too.", "The r²SCAN gap changes by +74 meV when squeezed and by −73 meV when stretched, so dE/d ln V is −3.67 eV and dE/dP is 84.0 meV per GPa.", "The gap stays direct, so the least direct gap has nearly the same slope."]}, "run_times": {"this_property": ["r²SCAN relaxation in a fixed cell, 9 runs (8 atoms, 245 k-points): from 7 s (2 steps) to 31 s (4 steps) on 16 vCPUs, summing to 2.4 min.", "r²SCAN single point with band energies, 3 runs (8 atoms, 60 k-points, bands at 73 k-points): 9 to 10 s each on 4 vCPUs (AMD EPYC), summing to 29 s.", "Together these used 41 vCPU-minutes."]}}